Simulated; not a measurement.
{"formula": "Mg6Ga5", "space_group": "C2/m", "property": "optical response and colour of a metal", "method": {"name": "r²SCAN", "program": "dft", "known_error": "In our tests on 21 metals, its reflectance near 633 nm missed the measured one by 4 percentage points in the median, but by 19 to 28 in copper, TiN and AuAl₂, and in an earlier test by 38 in VN."}, "notes": ["The spectrum is that of independent particles, without local fields or spin–orbit coupling. The free electrons' damping isn't calculated, but taken as 0.1 eV. The transitions between bands are smeared by 0.1 eV, and their lifetimes, which would smooth peaks and dips, are left out.", "A reflectance is a flat surface's at normal incidence, and the colour is that of its mirror reflection in daylight. They and ε are means over polarisations. The film is free-standing and has that mean ε, and the sunlight is AM1.5G. The sphere is far smaller than the wavelength, and a value for a range is a mean over photon energy. The dip is the lowest clear local minimum from 390 to 750 nm, and its place is only rough.", "The lowest plasmon is taken as the first energy at which ε₁ rises through zero with an ε₂ under 2, or under 5 if that zero is sharp. The strongest peak of energy loss can lie far higher. Over 8 eV ε₁ often grazes zero, so the plasmon can be many eV wide, and another zero could have counted. Its energy hasn't been tested against measurement."], "values": {"unscreened_plasma_energy_of_free_electrons_eV": 5.94, "least_unscreened_plasma_energy_over_polarisations_eV": 5.29, "polarisation_of_plasmon_and_onset": "in the direction in which the crystal conducts best", "lowest_plasmon_eV": 12.68, "interband_onset_eV": null, "reflectance_percent": {"450 nm": 80, "550 nm": 79, "633 nm": 77, "650 nm": 77}, "permittivity_at_633_nm": {"ε1": -25, "ε2": 27}, "dip_in_reflectance": {"wavelength_nm": 630, "reflectance_percent": 77}, "interband_ε2": {"0.5 eV": 134, "0.75 eV": 92, "1 eV": 65, "1.25 eV": 51, "1.5 eV": 42, "2 eV": 26, "3 eV": 9.4, "5 eV": 2.0}, "plasmonic_quality_−ε1/ε2_at_633_nm": 0.91, "colour_CIELAB": {"L*": 91, "a*": -1, "b*": -1, "C*": 1}, "sunlight_absorbed_by_an_opaque_piece_percent": 20, "daylight_through_a_10_nm_film_percent": 13, "width_of_hyperbolic_range_eV": 0.0, "absorption_of_a_small_sphere_in_water_um2_per_um3": {"400 to 700 nm": 7.2, "700 to 1350 nm": 2.2}, "mean_interband_ε2_from_800_to_2500_nm": 72}, "structure": {"cell": {"a": 8.694, "b": 9.81, "c": 5.395, "beta": 105.83}, "sites": [["Mg", "4i", 0.2973, 0, 0.8029], ["Mg", "8j", 0.2121, 0.3411, 0.7073], ["Ga", "2a", 0, 0, 0], ["Ga", "4g", 0, 0.2736, 0], ["Ga", "4h", 0, 0.1326, 0.5]], "relaxed_in": "r²SCAN", "starting_structure": "a calculated one from the Alexandria database"}, "ground_state": {"method": "r²SCAN", "program": "dft", "energy_above_hull_meV_per_atom": 124, "magnetic_order": "none"}, "notes_on_the_results": {"notes": ["The free electrons' plasma energy is 5.94 eV (6.8 nearly perpendicular to the ab plane, 5.6 along b and 5.3 at 5° from a). The plasmon is given for light polarised in the direction in which the crystal conducts best. With the transitions between bands, the lowest plasmon lies at 12.68 eV, where that polarisation's ε₁ rises through zero and ε₂, with the free electrons' part, is 0.08.", "For light polarised in the direction in which the crystal conducts best, the ε₂ of the transitions between bands is already over 1 at 0.3 eV, the lowest energy that is looked at, so no onset is given. A clear window, in which it stays under 1 just above the plasmon, is looked for only where the plasmon lies under 5 eV.", "At 633 nm, by axis, ε is −36 + 22i at 6° from c, −25 + 31i along b and −14 + 29i nearly perpendicular to the bc plane. Depending on the polarisation, the reflectance runs from 69 to 85%, a contrast of 16 points.", "The absorption of a small sphere of it in water has no strong, clear peak between 0.5 and 5 eV, but rises to 96 μm² per μm³ by 5 eV. The sphere's plasmon needs ε₁ near −3.5 and a small ε₂."]}, "run_times": {"this_property": ["r²SCAN single point with independent-particle optics (11 atoms, 288 k-points, 128 bands, k·p interpolation between the k-points): 53 s on 16 vCPUs (AMD EPYC)."]}}